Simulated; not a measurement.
{"formula": "BaInAsO", "space_group": "Pmc2_1", "property": "relaxed structure and formation energy", "method": {"name": "r²SCAN+rVV10", "program": "dft", "known_error": "On compounds with a large volume per atom in our tests, it missed measured formation enthalpies by 0.06 eV per atom and volumes by 1.7% on average. Its competing phases and elements may have used any of our builds. Put on one zero, their energies agreed within 0.13 meV per atom in nine of ten, but about one magnetic run in fifty ended in another state."}, "notes": ["A learned potential took the relaxation's first steps, and DFT finished it. No distortion of lower symmetry was looked for, except any that an order of spins or orbitals brings, so the crystal may be unstable against one.", "The hull is built from a list of measured and predicted phases of these elements, in the same method. Most of those were relaxed by a learned potential and then loosely by DFT, which in a few left the potential's cell as it was.", "The formation energy is relative to bcc Ba, fcc In, grey As and O₂ molecules.", "Our list of phases has no other structure of this formula, so none was compared.", "The gap of an oxide of Zn, Cd, In or tetravalent Sn in r²SCAN+rVV10 is often half the real one."], "caution": "Some of these results are doubtful; see the notes after them.", "values": {"formation_energy_eV_per_atom": -1.53, "energy_above_hull_meV_per_atom": 83, "cohesive_energy_eV_per_atom": 4.23, "band_gap_eV": 0.59, "gap_is_direct": false, "least_direct_gap_eV": 1.0, "density_g_per_cm3": 5.13, "volume_Å3_per_atom": 27.77, "magnetic_order": "none", "dimensions_of_bonding": 3, "is_polar": true, "nearest_neighbours_Å": {"In–O": 2.14, "Ba–O": 2.58, "In–As": 2.6}, "neighbours": {"Ba": "2 O at 2.58 Å (118° apart) and 3 As (1 at 3.28, 1 at 3.32 and 1 at 3.33 Å) [distorted BaO₂As₃ trigonal bipyramid]", "In": "2 O at 2.14 and 2.22 Å (115° apart) and 2 As at 2.60 Å [InO₂As₂ tetrahedron, angles 104 to 116°]", "As": "2 In at 2.60 Å (116° apart) and 3 Ba (1 at 3.28, 1 at 3.32 and 1 at 3.33 Å)", "O": "2 In at 2.14 and 2.22 Å (126° apart) and 2 Ba at 2.58 Å"}, "shortest_distances_of_other_pairs_Å": {"Ba–In": 3.69, "In–In": 3.88}, "lowest_mixture_of_other_formulas": [{"formula": "BaIn2As2", "space_group": "P2_1/m", "share_of_atoms": 0.536, "formation_energy_eV_per_atom": -0.805, "structure_is_by_analogy": true}, {"formula": "Ba3As2O6", "space_group": "P-1", "share_of_atoms": 0.196, "formation_energy_eV_per_atom": -2.507, "structure_is_by_analogy": true}, {"formula": "Ba3In2O6", "space_group": "I4/mmm", "share_of_atoms": 0.196, "formation_energy_eV_per_atom": -2.481, "structure_is_from": "the Materials Project"}, {"formula": "BaO", "space_group": "Fm-3m", "share_of_atoms": 0.071, "formation_energy_eV_per_atom": -2.831, "structure_is_from": "the Materials Project"}], "energy_above_that_mixture_meV_per_atom": 83}, "structure": {"cell": {"a": 4.425, "b": 7.638, "c": 6.574}, "sites": [["Ba", "2a", 0, 0.237, 0], ["In", "2b", 0.5, 0.3653, 0.4239], ["As", "2a", 0, 0.1992, 0.5032], ["O", "2b", 0.5, 0.3933, 0.0884]], "relaxed_in": "r²SCAN+rVV10", "before_relaxation": {"source": "a calculated one from the Open Quantum Materials Database", "space_group": "Pmc2_1", "cell": {"a": 4.442, "b": 7.666, "c": 6.642}, "sites": [["Ba", "2a", 0, 0.2304, 0], ["In", "2b", 0.5, 0.3667, 0.4222], ["As", "2a", 0, 0.2013, 0.5049], ["O", "2b", 0.5, 0.3879, 0.0843]]}}, "notes_on_the_results": {"notes": ["With a gap as narrow as this crystal's, r²SCAN+rVV10 can put the wrong valley lowest, as it does in Ge.", "In a separate calculation of its elastic constants at 0 K, a strain lowered the structure's energy, so it came out mechanically unstable. These values are for it undistorted.", "Through its 3 As and 2 O, Ba shares edges with 2 Ba and 2 In, and corners with 4 Ba (Ba–O/As–Ba 118 to 170°) and 6 In. Through its 2 As and 2 O, In shares edges with 2 Ba, and corners with 6 Ba and 4 In (In–O/As–In 116 to 126°).", "No moments survive from a start with parallel spins.", "The band gap is indirect, from the zone-boundary point k = (0.5, 0, 0) to Γ. The least direct gap lies at Γ. Here k is in the reciprocal axes of the conventional cell."]}, "run_times": {"relaxation_and_ground_state": ["The learned potential PET-MAD, first guess at the structure, which DFT may not use (8 atoms): 12 s on 4 vCPUs (AMD EPYC).", "r²SCAN+rVV10 single point, 2 runs (8 atoms): 19 s (54 k-points, spin-polarised) and 20 s (168 k-points) on 4 vCPUs (AMD EPYC).", "r²SCAN+rVV10 relaxation (8 atoms, 90 k-points, 6 steps): 13 s on 16 vCPUs (AMD EPYC).", "r²SCAN+rVV10 single point with band energies (8 atoms, 108 k-points, bands at 117 k-points): 15 s on 16 vCPUs (AMD EPYC).", "r²SCAN+rVV10 single point with band energies (8 atoms, 108 k-points, bands at 8 k-points): 13 s on 4 vCPUs (AMD EPYC).", "Together these used 12 vCPU-minutes."]}}